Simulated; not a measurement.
{"formula": "Ba2ScOsO6", "space_group": "Fm-3m", "property": "magnetic ground state among collinear orders", "method": {"name": "r²SCAN", "program": "dft", "known_error": "On insulators without a U in our tests, it told rightly whether a magnet has a net moment or is an antiferromagnet in 124 of 135, missed measured ordered moments by 0.4 μB on average, and gave an order to 9 of 22 that really have none. Its competing phases and elements may have used any of our builds. Put on one zero, their energies agreed within 0.13 meV per atom in nine of ten, but about one magnetic run in fifty ended in another state."}, "notes": ["The moments are spins alone, and a site's is that within a sphere whose radius is about 0.4 of its atom's shortest bond. That holds only a third to three quarters of a 4d or 5d ion's spin.", "The values with spin–orbit coupling rest on a further run, with no atom moved and the spins started along c. All the others leave it out.", "The magnetic orders were compared without spin–orbit coupling, which is strong on Os, and can change which is lowest."], "caution": "Some of these results are doubtful; see the notes after them.", "values": {"magnetic_order": "antiferromagnetic", "kind_of_order_is_decided_in_this_method": true, "net_moment_μB_per_formula_unit": 0.0, "site_moments_μB": {"Os": [1.31, -1.31], "O": [0.11, -0.11]}, "with_spin_orbit": {"sizes_of_spin_moments_μB": {"Os": 1.26}}, "without_it_on_the_same_k_points": {"sizes_of_spin_moments_μB": {"Os": 1.31}}, "list_of_orders": [{"order": "the ground state's order (spins opposed in 2/3 of the Os–Os pairs at 5.77 Å)", "energy_meV_per_magnetic_atom": -86}, {"order": "spins opposed in half of the Os–Os pairs at 5.77 Å", "energy_meV_per_magnetic_atom": -68}, {"order": "parallel spins", "energy_meV_per_magnetic_atom": 0}, {"order": "no moments", "energy_meV_per_magnetic_atom": 631}]}, "structure": {"cell": {"a": 8.157}, "sites": [["Ba", "8c", 0.25, 0.25, 0.25], ["Sc", "4a", 0, 0, 0], ["Os", "4b", 0.5, 0.5, 0.5], ["O", "24e", 0.2583, 0, 0]], "relaxed_in": "r²SCAN", "starting_structure": "a calculated one from the Materials Project"}, "ground_state": {"method": "r²SCAN", "program": "dft", "energy_above_hull_meV_per_atom": 0}, "notes_on_the_results": {"notes": ["By their coarse meshes of k-points, the list's energies can be several meV off.", "Spins are opposed in 2/3 of the Os–Os pairs at 5.77 Å and in none at 8.16 Å. The spins form alternating (100) layers, 4.1 Å apart.", "This is the lowest state found from four collinear starts. The list's distances and energies, per Os, are from rougher runs with fewer k-points, on the structure relaxed from parallel spins. With the two compared states relaxed and with the full k-points, this state lies 86 meV per Os below parallel spins. In the list, the state at +631 is a metal.", "Without a U, the gap in r²SCAN of a compound with moments on an open d shell can be several times too narrow."]}}